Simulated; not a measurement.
{"formula": "Hf2MoGa", "space_group": "P4/mmm", "property": "relaxed structure and formation energy", "method": {"name": "r²SCAN", "program": "dft", "known_error": "On alloys and other crystals with few anions or none in our tests, it missed measured formation enthalpies by 0.05 eV per atom and volumes by 1.5% on average. Its competing phases and elements may have used any of our builds. Put on one zero, their energies agreed within 0.13 meV per atom in nine of ten, but about one magnetic run in fifty ended in another state."}, "notes": ["A learned potential took the relaxation's first steps, and DFT finished it. No distortion of lower symmetry was looked for, except any that an order of spins or orbitals brings, so the crystal may be unstable against one.", "The values with spin–orbit coupling rest on a further run, with no atom moved. All the others leave it out.", "The hull is built from a list of measured and predicted phases of these elements, in the same method. Most of those were relaxed by a learned potential and then loosely by DFT, which in a few left the potential's cell as it was.", "In our tests the cohesive energies of 22 transition metals missed by 0.4 eV per atom on average, and a compound carries its elements' errors in proportion.", "The states at the Fermi level are averaged over about 0.1 eV.", "The formation energy is relative to hcp Hf, bcc Mo and α-Ga.", "Our list of phases has no other structure of this formula, so none was compared."], "values": {"formation_energy_eV_per_atom": -0.342, "energy_above_hull_meV_per_atom": 52, "cohesive_energy_eV_per_atom": 5.64, "band_gap_eV": 0.0, "states_at_fermi_level_per_eV_per_atom": 0.44, "unenhanced_sommerfeld_coefficient_mJ_per_K2_per_mol_of_atoms": 1.04, "density_g_per_cm3": 12.0, "volume_Å3_per_atom": 18.08, "magnetic_order": "none", "formation_energy_with_spin_orbit_eV_per_atom": -0.346, "band_gap_with_spin_orbit_eV": 0.0, "states_at_fermi_level_with_spin_orbit_per_eV_per_atom": 0.45, "dimensions_of_bonding": 3, "is_polar": false, "nearest_neighbours_Å": {"Hf–Ga": 2.87, "Hf–Mo": 2.87}, "neighbours": {"Hf": "4 Mo at 2.87 Å, 4 Ga at 2.87 Å and 6 Hf (4 at 3.21 and 2 at 3.51 Å)", "Mo": "8 Hf at 2.87 Å and 4 Ga at 3.21 Å", "Ga": "8 Hf at 2.87 Å and 4 Mo at 3.21 Å"}, "shortest_distances_of_other_pairs_Å": {"Mo–Mo": 3.51, "Ga–Ga": 3.51}, "lowest_mixture_of_other_formulas": [{"formula": "Hf5Ga3", "space_group": "P6_3/mcm", "share_of_atoms": 0.5, "formation_energy_eV_per_atom": -0.513, "structure_is_from": "the Materials Project"}, {"formula": "HfMo2", "space_group": "Fd-3m", "share_of_atoms": 0.375, "formation_energy_eV_per_atom": -0.166, "structure_is_from": "the Materials Project"}, {"formula": "HfGa", "space_group": "I4_1/amd", "share_of_atoms": 0.125, "formation_energy_eV_per_atom": -0.604, "structure_is_by_analogy": true}], "energy_above_that_mixture_meV_per_atom": 52}, "structure": {"cell": {"a": 4.54, "c": 3.509}, "sites": [["Hf", "2e", 0, 0.5, 0.5], ["Mo", "1a", 0, 0, 0], ["Ga", "1c", 0.5, 0.5, 0]], "relaxed_in": "r²SCAN", "before_relaxation": {"source": "a calculated one from the Alexandria database", "space_group": "P4/mmm", "cell": {"a": 4.548, "c": 3.546}, "sites": [["Hf", "2e", 0, 0.5, 0.5], ["Mo", "1a", 0, 0, 0], ["Ga", "1c", 0.5, 0.5, 0]]}}, "notes_on_the_results": {"notes": ["The HfGa in the mixture lies 29 meV per atom below a measured form, which is in space group Pbcm (COD 1522450).", "No lower state came from starting with parallel or opposed spins."]}, "run_times": {"relaxation_and_ground_state": ["The learned potential PET-MAD, first guess at the structure, which DFT may not use (4 atoms): 11 s on 4 vCPUs (AMD EPYC).", "r²SCAN single point, 10 runs: from 6 s to 27 s (both of those: 8 atoms, 216 k-points, spin-polarised, light settings) on 4 vCPUs, summing to 2.4 min.", "r²SCAN relaxation (4 atoms, 490 k-points, 5 steps): 12 s on 4 vCPUs (AMD EPYC).", "r²SCAN relaxation (4 atoms, 2,880 k-points, 5 steps): 11 s on 16 vCPUs (AMD EPYC).", "r²SCAN single point with band energies (4 atoms, 588 k-points, bands at 265 k-points): 6 s on 4 vCPUs (AMD EPYC).", "r²SCAN single point with density of states (4 atoms, 2,000 k-points): 19 s on 4 vCPUs (AMD EPYC).", "r²SCAN+SOC single point with density of states (4 atoms, 2,000 k-points): 13 s on 16 vCPUs (AMD EPYC).", "Together these used 19 vCPU-minutes."]}}